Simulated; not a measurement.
{"formula": "Sr2ScO3F", "space_group": "P4/nmm", "property": "surface energy and band edges", "of": {"face": "(1 0 0)", "termination": "Sr2ScO3F, with Sr2ScO3F at 2.02 Å beneath it as cut"}, "method": {"name": "r²SCAN on a slab, with HSE06 for the band edges that are marked so", "program": "dft", "known_error": "In our tests on ten faces, ionisation energies were on average 0.4 eV off in HSE06 and 0.8 in r²SCAN, and up to 1.1 and 1.7 too low (MgO), and seven faces' affinities 0.3 and 0.4 eV off on average, and up to 0.9 and 1.2; the surface energy is untested."}, "notes": ["The band edges are the crystal's own, and leave out the face's states in the gap.", "The cut breaks 15.4 Sr–O (2.52 to 2.87 Å), 7.7 Sr–F (2.94 Å) and 3.8 Sc–O (2.05 Å) bonds per nm², for the two new faces together.", "The slab is bare and stoichiometric. A learned potential (PET-OMat) chose its cut and starting positions, from which r²SCAN relaxed it, with its middle held. A reconstruction may have been missed.", "The remaining notes are on the crystal's structure and ground state.", "The gap in r²SCAN is typically 20 to 30% too narrow, by our tests."], "caution": "Some of these results are doubtful; see the notes after them.", "structure": {"origin_choice": 2, "cell": {"a": 4.044, "c": 12.876}, "sites": [["Sr", "2c", 0.25, 0.25, 0.104], ["Sr", "2c", 0.25, 0.25, 0.378], ["Sc", "2c", 0.25, 0.25, 0.7626], ["O", "2c", 0.25, 0.25, 0.9175], ["O", "4f", 0.75, 0.25, 0.2613], ["F", "2c", 0.25, 0.25, 0.5691]], "relaxed_in": "r²SCAN", "starting_structure": "a calculated one, made by putting other elements into a structure from the Materials Project or the Crystallography Open Database and relaxing it with the learned potential PET-OMat", "slab": {"atoms": 70, "thickness_A": 20.2, "surface_cell": {"a": 4.04, "b": 12.88, "gamma": 90.0}}}, "values": {"surface_energy_J_per_m2": 0.86, "ionisation_energy_eV": 4.35, "electron_affinity_eV": 0.05, "ionisation_energy_hse06_eV": 5.0, "electron_affinity_hse06_eV": -0.22, "gap_at_face_eV": 3.43, "empty_surface_states_below_conduction_bottom_eV": 0.87, "tensile_surface_stress_averaged_over_directions_N_per_m": 0.9, "outer_atoms_move_out_from_slab_middle_A": {"Sr": {"least": -0.36, "greatest": -0.1}, "Sc": -0.05, "O": {"least": -0.45, "greatest": 0.11}, "F": -0.47}}, "ground_state": {"method": "r²SCAN", "program": "dft", "energy_above_hull_meV_per_atom": 18, "magnetic_order": "none"}, "notes_on_the_results": {"notes": ["The lowest of the face's empty states lies only 0.92 eV under the vacuum level, and so may reach well outside the face."]}, "run_times": {"this_property": ["The learned potential PET-OMat, first guess at the structure, which DFT may not use (14 atoms): 10 s on 4 vCPUs (AMD EPYC).", "The learned potential PET-OMat, screening and relaxations of candidate slabs, 3 runs (at most 128 atoms): from 61 s (1 face) to 5.9 min (12 faces) on 16 vCPUs (AMD EPYC), summing to 8.9 min.", "r²SCAN relaxation in a fixed cell (14 atoms, 16 k-points, cell with vacuum, 5 steps): 12 s on 4 vCPUs (Intel Xeon).", "r²SCAN relaxation in a fixed cell, 5 runs (cell with vacuum): from 9 s (28 atoms, 16 k-points, 4 steps) to 54 s (70 atoms, 8 k-points, 7 steps) on 16 vCPUs, summing to 2.6 min.", "r²SCAN single point, 8 runs: from 5 s (14 atoms, 50 k-points) to 39 s (42 atoms, 3 k-points, cell with vacuum) on 4 vCPUs, summing to 2.2 min.", "r²SCAN single point, 4 runs (10 k-points, cell with vacuum): from 14 s to 31 s (both of those: 42 atoms) on 16 vCPUs, summing to 99 s.", "r²SCAN single point with band energies, 3 runs (cell with vacuum): from 13 s (28 atoms, 25 k-points, bands at 23 k-points) to 57 s (70 atoms, 10 k-points, bands at 21 k-points) on 16 vCPUs (AMD EPYC), summing to 2.1 min.", "r²SCAN single point with band energies (14 atoms, 36 k-points, bands at 1 k-point): 7 s on 4 vCPUs (Intel Xeon).", "HSE06 single point with band energies (14 atoms, 36 k-points, bands at 1 k-point): 8 s on 16 vCPUs (Intel Xeon).", "HSE06 single point, 3 runs (cell with vacuum): from 10 s (14 atoms, 9 k-points) to 72 s (42 atoms, 3 k-points) on 16 vCPUs, summing to 1.8 min.", "Together these used 4.8 vCPU-hours.", "These runs were for 3 cuts of its faces together."]}}